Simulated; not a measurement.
{"formula": "LiFe(SO4)(OH)", "space_group": "P2_1/c", "property": "magnetic ground state among collinear orders", "method": {"name": "r²SCAN+U (U = 2.5 eV on Fe)", "program": "dft", "known_error": "On oxides and halides with a U in our tests, it told rightly whether a magnet has a net moment or is an antiferromagnet in 158 of 184, missed measured ordered moments by 0.3 μB on average, and gave an order to 10 of 11 that really have none. Its competing phases and elements may have used one too. Put on one zero, their energies agreed within 0.13 meV per atom in nine of ten, but about one magnetic run in fifty ended in another state."}, "notes": ["The moments are spins alone, and a site's is that within a sphere whose radius is about 0.4 of its atom's shortest bond.", "A label such as O4 counts that element's sites, in the structure's order.", "In our tests on oxides, the gap in r²SCAN with a U missed measured ones by 0.5 eV on average, and was about as often too wide as too narrow."], "caution": "Some of these results are doubtful; see the notes after them.", "values": {"magnetic_order": "antiferromagnetic", "kind_of_order_is_decided_in_this_method": true, "net_moment_μB_per_formula_unit": 0.0, "site_moments_μB": {"Fe": [3.45, -3.45], "O4": [0.03, -0.03]}, "list_of_orders": [{"order": "the ground state's order (spins opposed in none of the Fe–Fe pairs at 3.19 Å, none at 3.42 Å, all at 3.64 Å and all at 8.54 Å)", "energy_meV_per_magnetic_atom": -23}, {"order": "spins opposed in none of the Fe–Fe pairs at 3.19 Å, none at 3.42 Å, all at 3.64 Å and none at 8.54 Å", "energy_meV_per_magnetic_atom": -23}, {"order": "spins opposed in half of the Fe–Fe pairs at 3.19 Å, half at 3.42 Å, all at 3.64 Å and all at 8.54 Å", "energy_meV_per_magnetic_atom": -15.9}, {"order": "spins opposed in none of the Fe–Fe pairs at 3.19 Å, all at 3.42 Å, half at 3.64 Å and half at 8.54 Å", "energy_meV_per_magnetic_atom": -11.4}, {"order": "spins opposed in all of the Fe–Fe pairs at 3.19 Å, all at 3.42 Å, none at 3.64 Å and none at 8.54 Å", "energy_meV_per_magnetic_atom": -9.3}, {"order": "parallel spins", "energy_meV_per_magnetic_atom": 0}]}, "structure": {"cell": {"a": 9.567, "b": 5.501, "c": 7.393, "beta": 109.41}, "sites": [["Li", "4e", 0.0794, 0.0697, 0.3196], ["Fe", "4e", 0.4442, 0.2371, 0.3723], ["H", "4e", 0.3286, 0.0042, 0.5922], ["S", "4e", 0.2083, 0.5656, 0.5109], ["O", "4e", 0.0949, 0.077, 0.8648], ["O", "4e", 0.1576, 0.6824, 0.0138], ["O", "4e", 0.237, 0.0491, 0.2016], ["O", "4e", 0.3494, 0.5636, 0.4649], ["O", "4e", 0.4273, 0.0755, 0.6258]], "relaxed_in": "r²SCAN+U (U = 2.5 eV on Fe)", "starting_structure": "a measured one from the Crystallography Open Database"}, "ground_state": {"method": "r²SCAN+U", "program": "dft", "energy_above_hull_meV_per_atom": 0}, "notes_on_the_results": {"notes": ["By their coarse meshes of k-points, the list's energies can be several meV off.", "One compound that might be among its lowest competing phases, Fe₇S₈ (from the Materials Project, space group P3_121, with 45 atoms in its primitive cell), went uncalculated, so the energy above the hull may be too low.", "Spins are parallel out to 3.42 Å, and opposed in all of the Fe–Fe pairs at 3.64 Å and in all at 3.70 Å. The spins form (001) layers 1.8 Å apart, two up and two down.", "This is the lowest state found from 15 collinear starts. The list's distances and energies, per Fe, are from rougher runs with fewer k-points, on the structure relaxed from parallel spins. With the full k-points, and relaxed only where that promised a gain, this state lies 23 meV per Fe below parallel spins. Relaxing this order promised next to no gain, so its structure is the one to which the parallel start relaxed. The list leaves out further states, from −10.2 up.", "The electrons with a U may settle in several states, and this is the lowest that a search found in this cell."]}}